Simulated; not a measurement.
{"formula": "LuNiC2", "space_group": "Amm2", "property": "optical response and colour of a metal", "method": {"name": "r²SCAN", "program": "dft", "known_error": "In our tests on 21 metals, its reflectance near 633 nm missed the measured one by 4 percentage points in the median, but by 19 to 28 in copper, TiN and AuAl₂, and in an earlier test by 38 in VN."}, "notes": ["The spectrum is that of independent particles, without local fields or spin–orbit coupling. The free electrons' damping isn't calculated, but taken as 0.1 eV. The transitions between bands are smeared by 0.1 eV, and their lifetimes, which would smooth peaks and dips, are left out.", "A reflectance is a flat surface's at normal incidence, and the colour is that of its mirror reflection in daylight. They and ε are means over polarisations. The film is free-standing and has that mean ε, and the sunlight is AM1.5G. The sphere is far smaller than the wavelength, and a value for a range is a mean over photon energy. The dip is the lowest clear local minimum from 390 to 750 nm, and its place is only rough.", "The lowest plasmon is taken as the first energy at which ε₁ rises through zero with an ε₂ under 2, or under 5 if that zero is sharp. The strongest peak of energy loss can lie far higher. Over 8 eV ε₁ often grazes zero, so the plasmon can be many eV wide, and another zero could have counted. Its energy hasn't been tested against measurement."], "structure": {"cell": {"a": 3.462, "b": 4.456, "c": 5.921}, "sites": [["Lu", "2a", 0, 0, 0], ["Ni", "2b", 0.5, 0, 0.3908], ["C", "4e", 0.5, 0.154, 0.7003]], "relaxed_in": "r²SCAN", "starting_structure": "a calculated one from the Materials Project"}, "values": {"unscreened_plasma_energy_of_free_electrons_eV": 3.39, "least_unscreened_plasma_energy_over_polarisations_eV": 1.88, "polarisation_of_plasmon_and_onset": "along a", "lowest_plasmon_eV": 17.69, "interband_onset_eV": 0.51, "reflectance_percent": {"450 nm": 33, "550 nm": 41, "633 nm": 44, "650 nm": 44}, "permittivity_at_633_nm": {"ε1": 8.8, "ε2": 15}, "dip_in_reflectance": {"wavelength_nm": 420, "reflectance_percent": 32}, "interband_ε2": {"0.5 eV": 2.4, "0.75 eV": 6.2, "1 eV": 6.2, "1.25 eV": 6.7, "1.5 eV": 8.6, "2 eV": 15, "3 eV": 8.1, "5 eV": 6.4}, "colour_CIELAB": {"L*": 70, "a*": 0, "b*": 10, "C*": 10}, "sunlight_absorbed_by_an_opaque_piece_percent": 57, "daylight_through_a_10_nm_film_percent": 31, "width_of_hyperbolic_range_eV": 0.78, "absorption_of_a_small_sphere_in_water_um2_per_um3": {"400 to 700 nm": 15, "700 to 1350 nm": 7.4}, "mean_interband_ε2_from_800_to_2500_nm": 6.3}, "ground_state": {"method": "r²SCAN", "program": "dft", "energy_above_hull_meV_per_atom": 0, "magnetic_order": "none"}, "notes_on_the_results": {"notes": ["The free electrons' plasma energy is 3.39 eV (4.9 along a, 2.6 along b and 1.9 along c). The plasmon is given for light polarised along a, where the crystal conducts best. That polarisation's ε₁ first rises through zero at 1.44 eV, but with an ε₂ of 5.8 that is too damped to count as a plasmon. The lowest zero that is sharp, or has little loss, is the plasmon at 17.69 eV.", "Up to 8 eV, the mean ε₂ of the transitions between bands has local peaks of 15 at 2.1 eV and 11 at 3.4 eV. For light polarised along a, the ε₂ of the transitions between bands first reaches 1 at 0.51 eV. A clear window, in which it stays under 1 just above the plasmon, is looked for only where the plasmon lies under 5 eV.", "At 633 nm, by axis, ε is −0.05 + 6.3i along a, 9.3 + 20i along b and 17 + 19i along c. Depending on the polarisation, it reflects 35% along a, 49% along b and 48% along c, a contrast of 14 points.", "Between 0.5 and 5 eV, a small sphere of it in water absorbs with its most prominent peak at 1.29 eV, where its cross-section for each volume is 11 μm² per μm³ and ε is −3.3 + 4.9i for the polarisation that absorbs most. By 5 eV that cross-section has risen further, to 48. The sphere's plasmon needs ε₁ near −3.5 and a small ε₂.", "From 0.45 eV to 1.23 eV the crystal is hyperbolic: ε₁ is negative for one polarisation and positive for another, and in both larger in size than ε₂. The loss matters least at 0.99 eV, where ε is −14 + 6.0i along a, 15 + 9.5i along b and 15 + 6.7i along c. Its lower end is set by the positive ε₁, and just beyond it ε is 5.8 + 5.8i along c. Its upper end is set by the negative ε₁, and just beyond it ε is −4.7 + 4.8i along a."]}, "run_times": {"this_property": ["r²SCAN single point with independent-particle optics (4 atoms, 1,344 k-points, 26 empty bands): 8.7 min on 4 vCPUs (AMD EPYC)."]}}